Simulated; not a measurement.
{"formula": "MgCdSi2P4", "space_group": "I-4", "property": "spin–orbit splittings at the band edges", "method": {"name": "r²SCAN with spin–orbit coupling", "program": "dft", "known_error": "In our tests on 11 semiconductors with no atom heavier than tellurium, r²SCAN's split-off energies were typically 5% under the measured ones (in Carrier and Wei, arXiv:cond-mat/0403409), while its gaps are usually too narrow, and its spin splittings have had only one test against measurement (Sakano et al., arXiv:1205.3005)."}, "notes": ["The bands, and so the gap, were made self-consistent with spin–orbit coupling, with no atom moved.", "The remaining notes are on the crystal's structure and ground state.", "The gap in r²SCAN is typically 20 to 30% too narrow, by our tests."], "structure": {"cell": {"a": 5.703, "c": 10.351}, "sites": [["Mg", "2a", 0, 0, 0], ["Cd", "2c", 0, 0.5, 0.25], ["Si", "2b", 0, 0, 0.5], ["Si", "2d", 0, 0.5, 0.75], ["P", "8g", 0.2057, 0.253, 0.6232]], "relaxed_in": "r²SCAN", "starting_structure": "a calculated one from the Open Quantum Materials Database"}, "values": {"r²SCAN_gap_without_the_coupling_eV": 1.72, "r²SCAN_gap_with_the_coupling_eV": 1.72, "valence_top_at": "Γ", "conduction_bottom_at": "Γ", "valence_spin_splitting_meV": 0, "valence_spin_splitting_coefficient_α_eV_Å": "under 0.05", "conduction_spin_splitting_meV": 0, "conduction_spin_splitting_coefficient_α_eV_Å": "under 0.05"}, "ground_state": {"method": "r²SCAN", "program": "dft", "energy_above_hull_meV_per_atom": 0, "magnetic_order": "none"}, "notes_on_the_results": {"notes": ["Without the coupling, the valence edge at Γ has three levels within 222 meV. With it, the second pair of levels there lies 203 meV lower than the first, and the third 253 meV lower. The closest fit to one threefold level has a split-off energy of 68 meV. That doesn't count as a value, since unrelated levels can fit an energy so far under their spread by chance.", "Without the coupling, the conduction edge isn't a threefold level that lies clear of the other bands, so it gets no split-off energy.", "Spins at the valence edge: the band's two branches lie within 1 meV of each other. Near Γ they have no splitting that is linear in k, or one with a coefficient under 0.05 eV Å.", "Spins at the conduction edge: the band's two branches lie within 1 meV of each other. Near Γ they have no splitting that is linear in k, or one with a coefficient under 0.05 eV Å."]}, "run_times": {"this_property": ["r²SCAN+SOC single point with band energies (8 atoms, 4×4×4 k-mesh, with a search for the band edges): 69 s on 16 vCPUs (AMD EPYC)."]}}